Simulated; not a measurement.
{"title": "A matched pair for the selective deposition of Ru: Ru(dmpd)₂, with no inhibitor, on TiSi₂(001) and on SiO₂", "precursor": "Ru(dmpd)₂ [bis(2,4-dimethylpentadienyl)ruthenium]", "co-reactant": "H₂ [hydrogen]", "series": ["Selective deposition: Ru(dmpd)₂ [bis(2,4-dimethylpentadienyl)ruthenium], with no inhibitor, on two surfaces. The first is each member in turn, and the second is amorphous SiO₂ with 4.1 OH per nm²", "Selective deposition: each precursor, with no inhibitor, on two surfaces. The first is bare C54-TiSi₂(001), and the second is amorphous SiO₂ with 4.1 OH per nm²"], "method": "Plane-wave PAW DFT, on periodic slabs. Learned potentials quenched any glass and proposed the poses and paths, and r²SCAN+rVV10 refined the lowest, so it gives the structures, bond lengths and charges. The other functionals' energies are single points on those structures, with hybrids only where the slab has a gap. A lower pose or path may exist, and only a few sorts of first reaction were searched.", "known_errors": "Such calculations failed our test of whether they predict a measured selectivity. A kinetic rule, which we fixed beforehand, turned their energies into a call of growth on one surface, on the other, or with no selectivity. It was right for 22 of 50 published cases (44%), where always saying “no selectivity” is right for 25. Of the 25 selective cases it got 6 and had 3 backwards, and it called 9 of the other 25 selective. Where all the functionals agreed it was right for 19 of 38. On 24 further cases it got 11, as does that same guess. This tests the slabs, the energies and that rule together, and says nothing of any one energy's accuracy. The simpler comparisons of rates that are given here weren't tested themselves, and neither they nor the methods' agreement should be read as a forecast of whether or where a film grows. Each surface is one small, ideal patch, which is taken to stay as it is. A rate is that of the most reactive site that was found, however scarce, so a face with few such sites can seem as reactive as one with many. Steps, grain boundaries, dirt, later reactions, the precursor's decomposition in the gas and the growth of nuclei are left out, so a ratio of first steps' rates isn't a film's selectivity. This method's transition states missed our check against measurements: r²SCAN+rVV10 put 18 of 19, mostly of small molecules on silicon and metals, lower against the gas than experiments do, and was off by 0.38 eV on average (76% of their mean size, or 3.7 decades in a rate at 250 °C), and rev-vdW-DF2 by 0.30 eV (59%). A second check judged r²SCAN+rVV10's mean errors by pass marks that we fixed beforehand. Its measurements are mostly of small molecules, and its desorptions mostly of weakly bound ones, near 200 K. The 55 free-energy barriers to desorption from metals were 22% off, mostly too high, which passes, but is no better than guessing one value for all (rev-vdW-DF2 was 30% off, mostly too low, and misses). Without Au and Ag r²SCAN+rVV10's error is 32%, which would miss. The 31 on bare oxides and graphite were 18% off, which passes (rev-vdW-DF2 was 29% off, and misses). The 20 prefactors of desorption were 1.5 decades off, mostly too high, which only just passes, but is no better than guessing one value for all. The 16 free-energy barriers to a first reaction on metals were 26% off, mostly too low, which misses (rev-vdW-DF2 was 26% off, mostly too low, and misses). The 14 free-energy barriers to a layer's decomposition on metals were 51% off, mostly too high, which misses, and is no better than guessing one value for all (rev-vdW-DF2 was 50% off, and misses). The worst was four times too high, in a perfect layer that left its fragments no free site, and 3 more layers gave no value. The 10 chances that a precursor reacts at a collision were 4.2 decades off, too high in 8, which misses, and is no better than guessing one value for all (rev-vdW-DF2 was 4.0 decades off, too high in 8, and misses). About half of those references are our estimates from the dose that saturates a face, whereas the calculation is for its best site. The 12 chances that H₂ or CH₄ reacts at a collision with a metal were 1.6 decades off, too high in 12, which passes (rev-vdW-DF2 was 1.0 decades off, too high in 10, and passes). The 43 full layers' densities were 27% off, which misses. On metals the outcome was right for 42 of 43 molecules that react on heating, and 18 of 27 that leave whole, which misses. Another 5 of its slowest cases hadn't ended. No rate was checked for a precursor of Mo, Ru or Hf, on a native oxide, or for any precursor on a layer. The TiSi₂(001) slab isn't in its lowest form. The values here count from the slab as it was prepared, unless they say otherwise. We didn't test whether a state has taken a lower form. The SiO₂ slab isn't in its lowest form. The values here count from the slab as it was prepared, unless they say otherwise.", "definitions": "Energies are electronic ones, in eV, with no zero-point term. A binding energy, a top and a reaction energy count from the surface and the molecule apart, and are negative where they lie lower. A reaction's top is its highest saddle, or what stands in for one, and its products may lie higher still. Its barrier is that top above the whole molecule's bound state, as it's given. No barrier was searched between that state and the gas or a path's start, so the desorption barrier is taken as the binding's size. A reaction's values are those of the site where its path was followed, and its product may lie lower at another. A table of the fastest reaction's rates takes each method's own fastest at each temperature. A star marks what is bound to the surface, and ·H a molecule or ligand that has taken up a hydrogen.", "rates": {"about": "Rates are by transition-state theory, from each named method's energies on r²SCAN+rVV10's structures, with a value for each temperature. The spread is the range of the methods' logarithms. rev-vdW-DF2 and optB88-vdW are close kin, so their agreement shows little. Gases are ideal, with their translation, rigid rotation, symmetry number and spin. Calculated vibrations are r²SCAN+rVV10's harmonic ones, of the whole molecule and of the surface's light atoms that it engages. A small imaginary one counts as real, and any under 50 cm⁻¹ is raised to that. Estimated vibrations come from a rule of ours, which turns a gas's rigid motions into soft vibrations and is fitted to calculated ones, so their prefactors are only typical ones. On 919 calculated states, most of them outside that fit, it misses the free energy's thermal part by 12% on average (about 13-fold in a rate at 280 °C), and by far more with bulky ligands, so it's shifted to match a like calculated state where there is one. Every site is taken to cover 0.2 nm², to match the calculated one, to ignore its neighbours and to trap each molecule that strikes it while it's empty. Desorption follows from that by detailed balance. “At once” marks a constant over kT/h, about 10¹³ s⁻¹, where this theory fails and no spread is given. A reaction's rate is how fast an unreacted site is converted for good, if that were its only reaction. A product can fall back until its by-product leaves, or until a further step uses it up, which is assumed to take a second. Only the time that a site spends unreacted is counted, so a rate can exceed that step's. An H atom that splits off an arriving molecule on a metal is assumed not to return. The rate includes the wait for a molecule, so it can't exceed the collisions, and methods that all reach that limit may still differ on the barrier. Tunnelling, other conformers and a weakly bound molecule's free gliding are left out, so the spread isn't the whole error. These are single steps on an ideal face, and not rates of growth.", "celsius": [150, 250, 350], "pressures_Pa": {"precursor": 10, "co-reactant": 100}}, "surfaces": {"TiSi₂(001)": {"is": "bare C54-TiSi₂(001)", "note": "This four-layer slab takes a slight (2×1) distortion, which is calculated and not a measured one.", "work_function_eV": {"r²SCAN+rVV10": 3.84}}, "SiO₂": {"is": "amorphous SiO₂ with 4.1 OH per nm²", "note": "This is one patch of 1.5 nm² of one glass, whose sites differ from each other and from other patches'. It has strained small rings, and hollows about 5 Å deep.", "slab's_band_edges_from_the_vacuum_eV": {"r²SCAN+rVV10": {"highest_filled": -8.15, "lowest_empty": -1.93}, "HSE06-D3(BJ)": {"highest_filled": -9.09, "lowest_empty": -1.75}}}}, "precursor_on_the_clean_surfaces": {"TiSi₂(001)": {"cell": "1.57 nm², 96 atoms before the gas, 3×3 k-points and 510 eV", "doubts": ["Some of these results are doubtful; see the notes after them."], "whole_molecule": {"held_by": "2 bonds between its Ru and the face's Si and 4 bonds between its C and the face's Ti", "shortest_distances_Å": {"its Ru to the face's Si": 2.42, "its C to the face's Ti": 2.31}, "its_most_stretched_bond": "Ru–C, by 85%", "bader_charge_of_the_bound_molecule_e": -1.27, "binding_energy_eV": {"r²SCAN+rVV10": -3.71, "rev-vdW-DF2": -3.51, "optB88-vdW": -3.57, "spread": "0.20 eV (5%)"}, "vibrations": "calculated", "desorption": {"log10_prefactor_per_second_at_250_C": 18.5, "log10_rate_constant_per_second": {"r²SCAN+rVV10": [-25.9, -17.4, -11.7], "rev-vdW-DF2": [-23.5, -15.4, -10.0], "optB88-vdW": [-24.3, -16.1, -10.5], "spread": [2.4, 2.0, 1.7]}}}, "fastest_reaction_by_r²SCAN+rVV10_at_250_C": {"equation": "Ru(dmpd)₂ → C₁₄H₂₁Ru* + H*, by C–H scission", "doubts": ["Some of these results are doubtful; see the notes after them."], "sort": "scission of one of its C–H bonds", "lengths_at_its_top_Å": {"C–H, parting": 1.6}, "bader_charge_of_the_gas's_atoms_at_its_end_e": -2.49, "barrier_eV": {"r²SCAN+rVV10": 1.31, "rev-vdW-DF2": 1.16, "optB88-vdW": 1.31, "spread": "0.15 eV (11%)"}, "reaction_energy_eV": {"r²SCAN+rVV10": -3.12, "rev-vdW-DF2": -3.0, "optB88-vdW": -2.98, "spread": "0.14 eV (4%)"}, "vibrations": "calculated", "log10_prefactor_per_second_at_250_C": 11.6, "notes_on_the_results": {"doubts": ["By r²SCAN+rVV10 at 250 °C its H could return within a second, so its rate holds only if that H is carried off.", "Its reaction energy is that of a lower form of the product, to which no way was calculated."]}}, "other_reactions": [{"equation": "Ru(dmpd)₂ → Ru(dmpd)* + dmpd*, with further changes of bonds", "doubts": ["Some of these results are doubtful; see the notes after them."], "r²SCAN+rVV10": {"reaction_energy_eV": -3.52}, "notes_on_the_results": {"doubts": ["One of its bonds parts where no saddle was located, so its saddle is that of another stage.", "Its saddle is very loose, or another motion's.", "Bonds other than its own changed too, and the energies include that.", "Its reaction energy is that of a lower form of the product, to which no way was calculated."]}}], "notes_on_the_results": {"doubts": ["The bound molecule comes within 2.9 Å of its periodic image, so its energy includes that contact.", "The face has rearranged under the bound molecule, in that 1 of its Si–Si bonds parted. The binding includes that, and no barrier to it was searched for.", "The bound molecule has a bond far longer than in the gas (Ru–C, by 85%), so it's only loosely called whole. Its binding, and the barriers that count from it, are those of a molecule that has already opened or partly come apart."]}}, "SiO₂": {"cell": "1.45 nm², 101 atoms before the gas, 1×1 k-points and 540 eV", "whole_molecule": {"held_by": "no bond or hydrogen bond, going by distances", "shortest_distances_Å": {"its Ru to the face's H": 2.83}, "bader_charge_of_the_bound_molecule_e": 0.08, "binding_energy_eV": {"r²SCAN+rVV10": -1.28, "rev-vdW-DF2": -1.14, "optB88-vdW": -1.51, "HSE06-D3(BJ)": -1.37, "ωB97M-V": -1.39, "spread": "0.37 eV (29%)"}, "vibrations": "calculated", "desorption": {"log10_prefactor_per_second_at_250_C": 18.0, "log10_rate_constant_per_second": {"r²SCAN+rVV10": [4.3, 6.9, 8.7], "rev-vdW-DF2": [5.9, 8.2, 9.8], "optB88-vdW": [1.6, 4.7, 6.8], "HSE06-D3(BJ)": [3.2, 6.0, 7.9], "ωB97M-V": [2.9, 5.8, 7.8], "spread": [4.3, 3.5, 3.0]}}}, "fastest_reaction_by_r²SCAN+rVV10_at_250_C": {"equation": "O–H* + Ru(dmpd)₂ → O–Ru(dmpd)* + Hdmpd", "doubts": ["Its top is the highest structure on the lowest way through all that DFT's search calculated, and may be no true saddle.", "Some of these results are doubtful; see the notes after them."], "sort": "exchange of its dmpd with the face's O–H", "lengths_at_its_top_Å": {"O–H, parting": 1.35, "H–C, forming": 1.41, "Ru–O, forming": 3.38}, "barrier_eV": {"r²SCAN+rVV10": 0.69, "rev-vdW-DF2": 0.67, "optB88-vdW": 0.67, "HSE06-D3(BJ)": 0.81, "ωB97M-V": 0.9, "spread": "0.23 eV (33%)"}, "reaction_energy_with_the_by_product_in_the_gas_eV": {"r²SCAN+rVV10": 0.94, "rev-vdW-DF2": 0.92, "optB88-vdW": 0.64, "HSE06-D3(BJ)": 0.78, "ωB97M-V": 0.88, "spread": "0.30 eV (32%)"}, "desorption_barrier_of_the_by_product_eV": {"r²SCAN+rVV10": 1.68, "rev-vdW-DF2": 1.51, "optB88-vdW": 1.65, "HSE06-D3(BJ)": 1.41, "ωB97M-V": 1.55, "spread": "0.27 eV (16%)"}, "vibrations": "calculated", "log10_prefactor_per_second_at_250_C": 12.4, "notes_on_the_results": {"doubts": ["An approximate top stands in for its transition state, so its rate is rough.", "Its rate has the by-product leave before the product takes its settled form. If the two go together, the reaction may last more readily than its rate says, by up to 1.1 decades in r²SCAN+rVV10 at 250 °C."]}}}}, "co_reactant_on_the_clean_surface": {"TiSi₂(001)": {"cell": "1.57 nm², 96 atoms before the gas, 3×3 k-points and 510 eV", "whole_molecule": {"held_by": "no bond or hydrogen bond, going by distances", "shortest_distances_Å": {"its H to the face's Ti": 2.03}, "its_most_stretched_bond": "H–H, by 6%", "bader_charge_of_the_bound_molecule_e": -0.09, "binding_energy_eV": {"r²SCAN+rVV10": -0.43, "rev-vdW-DF2": -0.39, "optB88-vdW": -0.37, "spread": "0.06 eV (14%)"}, "vibrations": "calculated", "desorption": {"log10_prefactor_per_second_at_250_C": 14.7, "log10_rate_constant_per_second": {"r²SCAN+rVV10": [10.8, 11.5, 12.0], "rev-vdW-DF2": [11.2, 11.9, 12.3], "optB88-vdW": [11.5, 12.1, 12.5], "spread": [0.7, 0.6, 0.5]}}}, "fastest_reaction_by_r²SCAN+rVV10_at_250_C": {"equation": "H₂ → H* + H*", "doubts": ["Some of these results are doubtful; see the notes after them."], "sort": "scission of its H–H bond", "lengths_at_its_top_Å": {"H–H, parting": 1.29}, "bader_charge_of_the_gas's_atoms_at_its_end_e": -1.39, "barrier_eV": {"r²SCAN+rVV10": 0.38, "rev-vdW-DF2": 0.41, "optB88-vdW": 0.44, "spread": "0.06 eV (16%)"}, "top_eV": {"r²SCAN+rVV10": -0.05, "rev-vdW-DF2": 0.02, "optB88-vdW": 0.07, "spread": "0.12 eV"}, "reaction_energy_eV": {"r²SCAN+rVV10": -0.54, "rev-vdW-DF2": -0.45, "optB88-vdW": -0.41, "spread": "0.13 eV (24%)"}, "vibrations": "calculated", "log10_prefactor_per_second_at_250_C": 12.5, "notes_on_the_results": {"doubts": ["By r²SCAN+rVV10 at 250 °C its H could return within a second, so its rate holds only if that H is carried off."]}}, "log10_rate_of_the_fastest_reaction_per_site_per_second": {"r²SCAN+rVV10": [4.7, 4.5, 4.4], "rev-vdW-DF2": [3.8, 3.8, 3.8], "optB88-vdW": [3.2, 3.3, 3.4], "spread": [1.5, 1.2, 1.0]}}}, "co_reactant_on_what_the_precursor_leaves_at_250_C": {"SiO₂": {"cell": "1.45 nm², 119 atoms before the gas, 1×1 k-points and 540 eV", "whole_molecule": {"held_by": "2 bonds between its H and the face's Ru", "shortest_distances_Å": {"its H to the face's Ru": 1.74}, "its_most_stretched_bond": "H–H, by 15%", "bader_charge_of_the_bound_molecule_e": -0.04, "binding_energy_eV": {"r²SCAN+rVV10": -0.6, "rev-vdW-DF2": -0.51, "optB88-vdW": -0.49, "HSE06-D3(BJ)": -0.58, "ωB97M-V": -0.62, "spread": "0.13 eV (22%)"}, "vibrations": "calculated", "desorption": {"log10_prefactor_per_second_at_250_C": 15.5, "log10_rate_constant_per_second": {"r²SCAN+rVV10": [9.6, 10.7, 11.5], "rev-vdW-DF2": [10.6, 11.5, 12.2], "optB88-vdW": [10.8, 11.7, 12.3], "HSE06-D3(BJ)": [9.9, 10.9, 11.7], "ωB97M-V": [9.4, 10.6, 11.4], "spread": [1.4, 1.1, 0.9]}}}, "fastest_reaction_by_r²SCAN+rVV10_at_250_C": {"equation": "Ru(dmpd)* + H₂ → RuH* + Hdmpd", "doubts": ["Some of these results are doubtful; see the notes after them."], "sort": "transfer of its hydrogen to the fragment's dmpd", "lengths_at_its_top_Å": {"H–H, parting": 1.56, "H–C, forming": 1.7, "Ru–H, forming": 1.62}, "barrier_eV": {"r²SCAN+rVV10": 0.36, "rev-vdW-DF2": 0.4, "optB88-vdW": 0.42, "HSE06-D3(BJ)": 0.39, "ωB97M-V": 0.42, "spread": "0.06 eV (17%)"}, "top_eV": {"r²SCAN+rVV10": -0.25, "rev-vdW-DF2": -0.12, "optB88-vdW": -0.07, "HSE06-D3(BJ)": -0.18, "ωB97M-V": -0.2, "spread": "0.18 eV (72%)"}, "reaction_energy_with_the_by_product_in_the_gas_eV": {"r²SCAN+rVV10": 2.47, "rev-vdW-DF2": 2.83, "optB88-vdW": 2.83, "HSE06-D3(BJ)": 2.21, "ωB97M-V": 2.01, "spread": "0.82 eV (33%)"}, "desorption_barrier_of_the_by_product_eV": {"r²SCAN+rVV10": 2.86, "rev-vdW-DF2": 3.07, "optB88-vdW": 3.05, "HSE06-D3(BJ)": 2.59, "ωB97M-V": 2.41, "spread": "0.66 eV (23%)"}, "vibrations": "calculated", "log10_prefactor_per_second_at_250_C": 13.2, "notes_on_the_results": {"doubts": ["By r²SCAN+rVV10 at 250 °C its product mostly falls back, so its rate rests on the assumed further step, and would be higher if that is quicker.", "The total spin changes on its way, and that crossing wasn't calculated."]}}, "log10_rate_of_the_fastest_reaction_per_site_per_second": {"r²SCAN+rVV10": [-6.2, -6.8, -7.3], "rev-vdW-DF2": [-8.1, -8.4, -8.6], "optB88-vdW": [-8.3, -8.6, -8.8], "HSE06-D3(BJ)": [-6.4, -7.0, -7.0], "ωB97M-V": [-6.1, -6.8, -5.5], "spread": [2.2, 1.8, 3.3]}, "other_reactions": [{"equation": "Ru(dmpd)* + H₂ → RuH(dmpd)* + H*, with that H on an atom that held the fragment", "r²SCAN+rVV10": {"top_eV": 0.13, "reaction_energy_eV": -0.13}, "notes_on_the_results": {"doubts": ["At 250 °C its product mostly falls back."]}}]}}, "comparison": {"about": "These are calculated steps on ideal slabs, and no forecast of whether or where a film grows, even where the methods agree. A rule that we built on such steps called 22 of 50 published cases of selective deposition rightly (44%), where always saying “no selectivity” gets 25. What follows comes from the same states as the rates above. The precursor's uptake is how often an empty site gains it for at least a second. Where the bound molecule stays that long, every collision is assumed to count, less any that a calculated saddle before that state turns back. Otherwise it's the collisions times the chance of its likeliest reaction that leaves its central atom there. It has a range where a product can fall back or carry that atom off, or where the whole molecule, if it ignored its neighbours, would fill most sites but leaves within a second, as the further step that uses that state up takes a second or no time. Where r²SCAN+rVV10 has a by-product leave within that second, its calculated exit is the further step, and gives no range.", "log10_of_the_precursor's_uptake_on_TiSi₂(001)_over_that_on_SiO₂": {"r²SCAN+rVV10": [9.6, 7.4, 5.9], "rev-vdW-DF2": [9.4, 7.2, 5.8], "optB88-vdW": ["0.0 to 6.0", 4.5, 3.5], "spread": [9.6, 2.9, 2.4]}, "at_250_C": "By r²SCAN+rVV10, on TiSi₂(001) the precursor binds by 3.7 eV and stays, and is assumed to be taken up at every collision, which is an upper limit, as any barrier on its way in is left out. On TiSi₂(001) its bound state already has a bond far longer than in the gas, and so is partly reacted. On TiSi₂(001) the face has to rearrange to reach its bound state. On SiO₂ the precursor is taken up by reacting (O–H* + Ru(dmpd)₂ → O–Ru(dmpd)* + Hdmpd), at very roughly 10^-3 s⁻¹. On SiO₂ the top is approximate, so the rate is rough. On SiO₂ that reaction may have an easier way than the one that is given, so the rate may be too low. Its calculated uptake is at least tenfold faster on TiSi₂(001) by all 3 methods."}, "run_times": {"about": "Measured hours of all the calculations that this pair draws on, most of which other records share. A card is a GPU.", "programs": ["dft", "dft", "PET-MAD-S 1.6.0", "dft-python", "simple-dftd3 1.7"], "r²SCAN+rVV10": {"core_hours": 1247.97, "card_hours": 0.18}, "rev-vdW-DF2": {"core_hours": 46.07}, "optB88-vdW": {"core_hours": 39.27}, "HSE06-D3(BJ)": {"core_hours": 15.56, "card_hours": 0.04}, "ωB97M-V": {"core_hours": 124.5, "card_hours": 0.11}, "searches, and other runs": {"core_hours": 266.71, "card_hours": 0.14}}}